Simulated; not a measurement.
{"film": "amorphous HfSiO₄", "guest": "Y", "charge": "+3", "method": "Plane-wave PAW DFT in our DFT code, at Γ, in fixed periodic cells with one added atom of the guest. Many starts were proposed by a learned potential, and r²SCAN found every structure here, with a cutoff of 330 eV, coarse grids and a held total spin. Energies are single points at those structures, with a free spin and the program's search for lower electronic states, in r²SCAN, r²SCAN+rVV10 and PBEsol at 570 eV, and in HSE06 and DD-PBE0 at 510 eV. (The cutoffs are smooth, and the program's warnings quote their upper ends, 10% higher.) Another method may prefer another site, spin or path than r²SCAN's. DD-PBE0 is PBE0 with 1/ε∞ of exact exchange, here 0.33. A full shell with a wide gap was tested for a magnetic state only in r²SCAN. There is no spin–orbit coupling, and no thermal or zero-point term. A cell's highest filled and lowest empty Kohn–Sham levels are given where they lie at the guest, shifted for its images, which can put them outside the gap.", "cells": "The film is modelled by 6 periodic cells, with no surface, which were chosen from 8 for a low energy, a wide gap and few dangling bonds. First the learned potential PET-MAD-S 1.6 quenched them from the melt at a median rate of about 70 K/ps, with springs to keep hot anions from pairing. r²SCAN, in an earlier build of our DFT code, then aged each by keeping whichever of over 100 local disturbances lowered it, and r²SCAN+rVV10 relaxed it to zero stress. This record uses 3 of them.", "check_against_measurements": "This film and charge haven't been checked. In the method's main check, which it missed, singly charged ions' barriers in SiO₂ and As₂Se₃ were about a quarter too low. Six looser comparisons were from 56% too low to 31% too high, and four disputed or doubtful measurements were missed by factors of 2 to 9.", "known_errors": "Cells' barriers scatter by a median 21% of their mean. A missed chain leaves a barrier too high, and a missed site too low. Searched twice as hard from another seed, 11 barriers under 2.8 eV moved by a mean of 7% (37% at worst). Higher ones are usually too high: 11 moved by a mean of 12% (39% at worst), mostly downwards. The RPA, at r²SCAN's structures, differed from 113 full shells' barriers by a mean of 4%, and VASP's r²SCAN from 14 barriers by 1%. In cells four times as large, 9 barriers at charge +1 moved by a mean of 1.4%, and 3 other saddles weren't found again. Real films have rarer and deeper traps, and other defects, than a few small cells do.", "film_alone": {"atoms_in_a_cell": {"Hf": 18, "O": 72, "Si": 18}, "density_g_per_cm3": 5.52, "r²SCAN_permittivity_at_Γ_as_a_median_of_three_cells": {"static": 8.7, "optical": 3.03}, "gap_at_Γ_eV": {"r²SCAN": 4.81, "r²SCAN+rVV10": 4.77, "PBEsol": 4.25, "HSE06": 5.96, "DD-PBE0": 7.52}}, "definitions": "A cell's barrier is the highest top on the lowest chain of hops found that takes the guest from its lowest site to a site at least 10 Å away, and counts from the lowest site. The search, in r²SCAN, pulled the guest from the low sites in many directions, ran elastic bands between some of them, converged the saddles that mattered, and relaxed to both sides of each. The other methods were run only at the first site and r²SCAN's one or two highest tops, so they can miss their own highest. It's that atom's own barrier, with no field and no other defect. The charge is the whole cell's, and the barrier has no correction for its images. The film's strain energy is that of its atoms as they stand, with the guest taken away, over the untouched film. Its lasting change compares the last site with the first, each emptied and relaxed. Two of the film's atoms count as bonded up to 0.33 Å over their covalent radii's sum, unless both are Si, Ge, B or P and they share two or more N, O or C neighbours. A bond is listed as broken or made only if their distance also changes by over 0.5 Å, and a metal's contacts with metals, Si or Ge aren't listed.", "this_charge's_mean_energy_over_the_stablest_at_mid-gap_eV": {"r²SCAN": 0.0, "HSE06": 0.0}, "mean_barrier_eV": {"r²SCAN": 2.96, "r²SCAN+rVV10": 2.95, "PBEsol": 2.73, "HSE06": 2.99, "DD-PBE0": 3.03}, "methods_spread_percent_of_r²SCAN's": 10, "methods_agree_on_the_cells'_order": false, "rates": {"about": "log₁₀ of the rate a second of such a move, from each method's mean barrier, with an assumed prefactor of 10¹³ a second, no field, and the film and the charge unchanged. An error of 0.2 eV is 1.5 powers of ten at 400 °C.", "100 °C": {"r²SCAN": -27.0, "r²SCAN+rVV10": -26.8, "PBEsol": -23.9, "HSE06": -27.4, "DD-PBE0": -27.9, "r²SCAN's_slowest_and_fastest_cells": [-28.7, -26.1]}, "400 °C": {"r²SCAN": -9.2, "r²SCAN+rVV10": -9.1, "PBEsol": -7.4, "HSE06": -9.4, "DD-PBE0": -9.7, "r²SCAN's_slowest_and_fastest_cells": [-10.1, -8.7]}}, "by_cell": {"cell 1": {"search": "12 paths that a learned potential proposed, 529 pulls (5 of them drawing together atoms of the film that had lost a bond) and 14 bands met 134 sites and 53 converged saddles, in 18,362 force calls, of which the last 7,311 gained little or nothing.", "barrier_eV": {"r²SCAN": 3.09, "r²SCAN+rVV10": 3.12, "PBEsol": 2.72, "HSE06": 2.99, "DD-PBE0": 3.05}, "r²SCAN": {"lowest_site": {"film's_bonds_changed": {"broken": {"Hf–O": 2}, "made": {"Hf–O": 3}}, "neighbours_Å": "O 2.21, O 2.30, O 2.44, O 2.45, O 2.46, O 2.55, O 2.59", "guest's_Bader_charge_e": 2.36, "cell's_moment_μB": 0, "film's_strain_energy_eV": 3.58, "atoms_within_3.6_Å_of_the_guest_xyz": "O 1.98 -0.87 -0.42; O 0.54 0.93 2.04; O 0.86 2.14 -0.78; O 0.13 -0.11 -2.44; O 0.32 -2.09 1.25; O -2.37 -0.90 0.33; O -1.99 0.74 -1.50; Si -1.15 0.88 -2.89; O -1.95 1.90 1.77; Si -0.50 2.27 2.36; Si -3.22 -0.15 -0.89; Si 3.31 -0.17 -1.16; Si 1.83 0.40 2.99; Hf 2.40 -2.48 0.91"}, "highest_top": {"distance_from_the_lowest_site_Å": 6.3, "film's_bonds_changed_since_then": {"broken": {"Hf–O": 3}, "made": {"Hf–O": 2, "Si–O": 1}}, "neighbours_Å": "O 2.23, O 2.34, O 2.39, O 2.42, O 2.52, O 2.91, O 3.10", "guest's_Bader_charge_e": 2.38, "cell's_moment_μB": 0, "lowest_empty_level": {"over_the_film's_valence_edge_eV": 3.15, "share_on_the_guest": 0.7}, "film's_strain_energy_eV": 3.98, "atoms_within_3.6_Å_of_the_guest_xyz": "O -2.20 -0.38 -0.10; O 0.27 1.14 -2.03; O -1.24 0.55 1.97; O 1.49 -1.88 -0.37; O 2.29 0.28 -1.00; O -0.66 -2.83 0.12; Si 2.82 -0.97 -0.08; Si -2.39 -0.74 1.70; O 2.65 -0.66 1.48; Si 1.72 0.42 -2.58; Si 0.90 -3.28 0.32; O -1.50 -1.69 2.75; O 1.20 0.95 3.22"}, "hops": [{"top_eV": 1.49, "neighbours_at_the_top_Å": "O 2.15, O 2.16, O 2.23, O 2.31, O 2.46, O 2.98, O 2.98", "next_site_eV": 0.47, "neighbours_there_Å": "O 2.15, O 2.19, O 2.38, O 2.45, O 2.47, O 2.58, O 2.73", "guest_moves_Å": 6.2, "film's_largest_move_Å": 0.6, "lesser_sites_passed": 8}, {"top_eV": 2.17, "neighbours_at_the_top_Å": "O 2.12, O 2.20, O 2.22, O 2.43, O 2.66, O 2.79, O 3.03, O 3.12", "next_site_eV": 1.08, "neighbours_there_Å": "O 2.21, O 2.34, O 2.40, O 2.46, O 2.47, O 2.52, O 2.69", "guest_moves_Å": 4.3, "film's_largest_move_Å": 0.9, "lesser_sites_passed": 3}, {"top_eV": 3.09, "neighbours_at_the_top_Å": "O 2.23, O 2.34, O 2.39, O 2.42, O 2.52, O 2.91, O 3.10", "next_site_eV": 0.71, "neighbours_there_Å": "O 2.26, O 2.29, O 2.41, O 2.42, O 2.42, O 2.44, O 2.50, O 2.64", "guest_moves_Å": 5.1, "film's_largest_move_Å": 0.7, "lesser_sites_passed": 1}, {"top_eV": 2.89, "neighbours_at_the_top_Å": "O 2.12, O 2.19, O 2.21, O 2.25, O 2.57, O 2.60", "next_site_eV": 0.55, "neighbours_there_Å": "O 2.22, O 2.23, O 2.25, O 2.33, O 2.52, O 2.59, O 2.68", "guest_moves_Å": 5.3, "film's_largest_move_Å": 1.2, "lesser_sites_passed": 3}, {"top_eV": 1.44, "neighbours_at_the_top_Å": "O 2.09, O 2.20, O 2.37, O 2.38, O 2.73, O 2.88", "next_site_eV": 0.47, "neighbours_there_Å": "O 2.15, O 2.19, O 2.38, O 2.45, O 2.47, O 2.58, O 2.73", "guest_moves_Å": 2.1, "film's_largest_move_Å": 0.9, "lesser_sites_passed": 1}, {"top_eV": 1.38, "top_is": "a site with next to no barrier beside it", "neighbours_at_the_top_Å": "O 2.17, O 2.20, O 2.29, O 2.46, O 2.56, O 2.56, O 2.99, O 3.06", "next_site_eV": 1.38, "neighbours_there_Å": "O 2.17, O 2.20, O 2.29, O 2.46, O 2.56, O 2.56, O 2.99, O 3.06", "guest_moves_Å": 0.8, "film's_largest_move_Å": 0.8, "lesser_sites_passed": 2}], "film's_bonds_changed_at_the_end": {"broken": {"Hf–O": 2}, "made": {"Hf–O": 2}}, "lasting_change_in_the_film_eV": 0.06}}, "cell 2": {"search": "5 paths that a learned potential proposed, 576 pulls and 22 bands met 130 sites and 56 converged saddles, in 17,586 force calls, of which the last 3,679 gained little or nothing.", "barrier_eV": {"r²SCAN": 2.9, "r²SCAN+rVV10": 2.84, "PBEsol": 2.66, "HSE06": 3.07, "DD-PBE0": 3.12}, "r²SCAN": {"lowest_site": {"film's_bonds_changed": {"broken": {"Hf–O": 6}, "made": {"Hf–O": 3}}, "neighbours_Å": "O 2.19, O 2.30, O 2.32, O 2.39, O 2.51, O 2.62, O 2.77, O 2.98", "guest's_Bader_charge_e": 2.33, "cell's_moment_μB": 0, "film's_strain_energy_eV": 4.16, "atoms_within_3.6_Å_of_the_guest_xyz": "O -1.45 -1.34 -0.95; O -0.28 -1.87 1.30; O 1.14 -1.73 -1.05; O -1.67 1.27 -1.14; O -1.43 1.16 1.71; O 2.20 1.33 0.53; O 1.51 -0.25 2.31; O 1.06 2.45 -1.31; Hf -0.40 -3.11 -0.26; Si 2.08 1.21 2.16; Hf -2.96 -0.34 -1.67; Si 2.57 2.33 -0.73"}, "highest_top": {"distance_from_the_lowest_site_Å": 9.8, "film's_bonds_changed_since_then": {"broken": {"Hf–O": 6, "Si–O": 1}, "made": {"Hf–O": 7, "Si–O": 1}}, "neighbours_Å": "O 2.16, O 2.19, O 2.31, O 2.44, O 2.62, O 2.71, O 2.75, O 2.90, O 3.07", "guest's_Bader_charge_e": 2.29, "cell's_moment_μB": 0, "film's_strain_energy_eV": 5.03, "atoms_within_3.6_Å_of_the_guest_xyz": "O 0.81 0.93 1.78; O -0.71 2.06 -0.23; O -0.47 -2.07 -0.90; O 2.10 -1.20 0.30; O -2.48 -0.58 -0.62; O 0.25 -1.87 1.95; O -0.43 0.92 -2.56; O -1.74 0.71 2.21; O 1.87 2.08 -1.27; Hf 0.82 -2.96 0.33; Si -1.06 2.25 -1.85; Si -2.00 -1.86 -1.49; Hf -0.59 2.39 1.92; Hf 1.73 -0.58 2.91"}, "hops": [{"top_eV": 1.9, "neighbours_at_the_top_Å": "O 2.19, O 2.29, O 2.35, O 2.48, O 2.49, O 2.55, O 2.73", "next_site_eV": 0.43, "neighbours_there_Å": "O 2.23, O 2.25, O 2.33, O 2.50, O 2.52, O 2.65, O 2.67, O 2.98", "guest_moves_Å": 0.1, "film's_largest_move_Å": 1.4, "lesser_sites_passed": 2}, {"top_eV": 1.84, "neighbours_at_the_top_Å": "O 2.12, O 2.12, O 2.29, O 2.31", "next_site_eV": 1.17, "neighbours_there_Å": "O 2.15, O 2.22, O 2.40, O 2.41, O 2.44, O 2.79", "guest_moves_Å": 2.7, "film's_largest_move_Å": 1.0}, {"top_eV": 1.96, "neighbours_at_the_top_Å": "O 2.14, O 2.19, O 2.42, O 2.73, O 2.77, O 2.88", "next_site_eV": 0.5, "neighbours_there_Å": "O 2.19, O 2.27, O 2.31, O 2.38, O 2.39, O 2.42", "guest_moves_Å": 3.4, "film's_largest_move_Å": 1.1, "lesser_sites_passed": 1}, {"top_eV": 2.72, "neighbours_at_the_top_Å": "O 2.28, O 2.31, O 2.37, O 2.40, O 2.67, O 2.74, O 2.76", "next_site_eV": 1.88, "neighbours_there_Å": "O 2.27, O 2.32, O 2.33, O 2.40, O 2.40, O 2.41, O 2.50", "guest_moves_Å": 4.4, "film's_largest_move_Å": 1.2, "lesser_sites_passed": 5}, {"top_eV": 2.85, "neighbours_at_the_top_Å": "O 2.26, O 2.30, O 2.35, O 2.37, O 2.37, O 2.46, O 2.52", "next_site_eV": 2.04, "neighbours_there_Å": "O 2.23, O 2.29, O 2.37, O 2.37, O 2.38, O 2.42, O 2.67", "guest_moves_Å": 0.2, "film's_largest_move_Å": 1.2}, {"top_eV": 2.9, "neighbours_at_the_top_Å": "O 2.16, O 2.19, O 2.31, O 2.44, O 2.62, O 2.71, O 2.75, O 2.90, O 3.07", "next_site_eV": 1.98, "neighbours_there_Å": "O 2.28, O 2.29, O 2.34, O 2.35, O 2.38, O 2.44, O 2.47", "guest_moves_Å": 4.0, "film's_largest_move_Å": 0.7, "lesser_sites_passed": 2}], "film's_bonds_changed_at_the_end": {"broken": {"Hf–O": 3, "Si–O": 1}, "made": {"Hf–O": 6, "Si–O": 1}}, "lasting_change_in_the_film_eV": 0.11}}, "cell 3": {"search": "5 paths that a learned potential proposed, 252 pulls and 12 bands met 56 sites and 20 converged saddles, in 8,316 force calls, of which the last 4,758 gained little or nothing.", "barrier_eV": {"r²SCAN": 2.9, "r²SCAN+rVV10": 2.9, "PBEsol": 2.8, "HSE06": 2.9, "DD-PBE0": 2.93}, "r²SCAN": {"lowest_site": {"film's_bonds_changed": {"broken": {"Hf–O": 1}, "made": {"Hf–O": 1}}, "neighbours_Å": "O 2.25, O 2.27, O 2.27, O 2.34, O 2.37, O 2.66, O 3.01", "guest's_Bader_charge_e": 2.33, "cell's_moment_μB": 0, "film's_strain_energy_eV": 4.13, "atoms_within_3.6_Å_of_the_guest_xyz": "O 0.65 -1.22 -1.77; O 0.89 2.07 0.30; O -1.80 -1.22 -0.66; O -0.47 1.32 -1.88; O 0.18 -1.81 1.52; O 2.54 0.24 0.77; O -1.13 0.50 2.74; Si 2.49 1.89 0.58; O -3.10 0.84 0.28; O 2.46 -2.28 0.35; Si -3.29 -0.59 -0.44; Hf -0.93 -2.46 -2.17; Hf -0.08 3.25 -1.10; Si 1.45 -2.87 1.44; Hf 0.06 0.40 -3.56"}, "highest_top": {"distance_from_the_lowest_site_Å": 7.2, "film's_bonds_changed_since_then": {"broken": {"Hf–O": 1}, "made": {"Hf–O": 1}}, "neighbours_Å": "O 2.11, O 2.19, O 2.28, O 2.34, O 2.95", "guest's_Bader_charge_e": 2.34, "cell's_moment_μB": 0, "lowest_empty_level": {"over_the_film's_valence_edge_eV": 3.17, "share_on_the_guest": 0.51}, "film's_strain_energy_eV": 4.25, "atoms_within_3.6_Å_of_the_guest_xyz": "O 1.26 -0.47 1.62; O 1.98 0.72 -0.62; O -1.38 0.28 -1.79; O -2.02 1.10 0.42; O -0.68 -2.64 1.12; Si -2.88 0.44 -0.88; O 2.36 -2.21 0.07; Hf 3.17 -0.44 0.65; Hf 1.20 -2.72 1.64; O -3.27 -1.07 -0.65"}, "hops": [{"top_eV": 2.16, "neighbours_at_the_top_Å": "O 2.10, O 2.19, O 2.24, O 2.51, O 2.59, O 2.72", "next_site_eV": 0.59, "neighbours_there_Å": "O 2.13, O 2.19, O 2.28, O 2.34, O 2.43, O 2.96", "guest_moves_Å": 3.5, "film's_largest_move_Å": 0.9}, {"top_eV": 0.8, "top_is": "the highest point of a pull or a band, as no saddle converged", "neighbours_at_the_top_Å": "O 2.16, O 2.23, O 2.27, O 2.34, O 2.57", "next_site_eV": 0.05, "neighbours_there_Å": "O 2.25, O 2.29, O 2.38, O 2.39, O 2.44, O 2.51, O 2.60", "guest_moves_Å": 2.5, "film's_largest_move_Å": 0.9, "lesser_sites_passed": 2}, {"top_eV": 2.9, "neighbours_at_the_top_Å": "O 2.11, O 2.19, O 2.28, O 2.34, O 2.95", "next_site_eV": 1.46, "neighbours_there_Å": "O 2.18, O 2.18, O 2.42, O 2.47, O 2.48, O 2.57, O 3.01", "guest_moves_Å": 4.3, "film's_largest_move_Å": 0.5}, {"top_eV": 2.06, "neighbours_at_the_top_Å": "O 2.11, O 2.37, O 2.46, O 2.49, O 2.60, O 2.65, O 2.77", "next_site_eV": 1.76, "neighbours_there_Å": "O 2.14, O 2.27, O 2.35, O 2.41, O 2.47, O 2.61, O 2.71", "guest_moves_Å": 1.6, "film's_largest_move_Å": 0.7}, {"top_eV": 2.48, "neighbours_at_the_top_Å": "O 2.11, O 2.15, O 2.27, O 2.41, O 2.90, O 2.96, O 3.01, O 3.02", "next_site_eV": 1.64, "neighbours_there_Å": "O 2.18, O 2.19, O 2.23, O 2.29, O 2.39, O 2.41, O 2.96", "guest_moves_Å": 2.0, "film's_largest_move_Å": 0.3}], "film's_bonds_changed_at_the_end": {"broken": {"Hf–O": 2}, "made": {"Hf–O": 1}}, "lasting_change_in_the_film_eV": 0.0}}}, "run_times": ["further relaxations at one charge, in r²SCAN at the searches' cutoff, in our DFT code, 3 runs (109 atoms): 74 to 104 s each on one H100.", "a stretch of the search for hops, in r²SCAN at the searches' cutoff, in our DFT code, 8 runs (109 atoms): 367 to 1,660 s each on one H100.", "searches for saddles and their ends with a learned potential, and not DFT, 6 runs (109 atoms): 399 to 593 s each on one shared H100.", "saddles from proposed paths, in r²SCAN at the searches' cutoff, in our DFT code, 3 runs (109 atoms): 90 to 158 s each on one H100.", "bands that could complete a lower chain, in r²SCAN at the searches' cutoff, in our DFT code, 4 runs (109 atoms): 30 to 62 s each on one H100.", "single points in r²SCAN, with the search for lower states, in our DFT code, 11 runs (108 to 109 atoms): 78 to 737 s each on 8 vCPUs (AMD EPYC 9755).", "single points in r²SCAN, then r²SCAN+rVV10, then PBEsol, with the search for lower states, in our DFT code, 8 runs (109 atoms): 148 to 331 s each on 8 vCPUs (AMD EPYC 9755).", "single points in HSE06, then DD-PBE0, with the search for lower states, in our DFT code, 8 runs (109 atoms): 17 to 23 s each on one H100.", "relaxations of the film with the guest taken out, in r²SCAN at the searches' cutoff, in our DFT code, 3 runs (108 atoms): 292 to 462 s each on 4 vCPUs (AMD EPYC 9755)."]}